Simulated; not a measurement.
{"material": "amorphous SiO₂/largely crystalline HfO₂ with an oxide layer of 50% Sn and 50% Zr", "family": "dipole layers between amorphous silica and largely crystalline hafnia", "design": {"dopant": "Zr", "codopant": "Sn", "share": 50}, "added_cations_1e14_per_cm2": {"Sn": 3.63, "Zr": 3.63}, "method": "Learned potentials made this structure. NEP89 quenched the two films, and PET-MAD relaxed them, and then, with every mass set to 25 u, melted the middle of the stack at 5000 K, held it at 3200 K for 4.5 ps, cooled it to 1400 K in 9 ps and then to 100 K, and relaxed it. r²SCAN at 500 eV (PAW, Γ point, dipole correction) then relaxed it for up to 12 steps, towards 0.12 eV/Å. Atoms tagged 0 stayed where the potentials put them, and those tagged 2 moved as one body. The undoped stacks' and crystalline oxides' values were calculated beforehand in the DFT code, with the same PAW files. A threshold shift is the vacuum step of a blank, which is the same stack with a layer of HfO₂, less this stack's.", "check_against_measurements": "This method missed its check: for six elements, differences between mean shifts were 0.32 V off, where 0.25 was allowed and predicting no change gives 0.44. That supports a large change's direction, and not its size. The other quantities are unchecked. No measured shift was compared for Sn. No measured shift was compared for Zr.", "limits": "There is no silicon channel, gate metal or fixed charge, and the layer was put at the interface by hand. The potentials have no explicit long-range electrostatics. PET-MAD's energies favour large dipoles more than r²SCAN's do, so it probably exaggerates differences between layers. The slab's free faces can set its gap. The melt's height is fixed by an assumed volume for each oxide, which the added thickness mostly repeats.", "note": "This is one small glass. Its step scatters from glass to glass by 0.6 to 1.2 V, depending on the layer, so only the mean of many is a prediction. A state's shares are as the DFT code divides it among the atoms, and another division would give other shares.", "zero_of_the_shifts": "The blank only adds HfO₂ to HfO₂, which should shift nothing, yet its vacuum step lies 0.26 ± 0.05 V from that of the stack with no layer, for an unknown cause. So the zero of these shifts is unsure by about that much, and those from the blank were mostly more negative than the measured ones. This layer's mean shift is negative from the blank and positive from the stack with no layer, so the calculation doesn't show which way it moves a threshold.", "threshold_shift_of_all_cells_V": {"mean": -0.092, "standard_error": 0.066, "cells": 121, "mean_from_the_stack_with_no_layer": 0.193}, "r2SCAN": {"vacuum_step_hafnia_less_silica_eV": -0.114, "slab_gap_eV": 1.671, "highest_filled_state_shares": {"O": 0.95, "Si": 0.0, "Hf": 0.05, "Sn": 0.0, "Zr": 0.0}, "lowest_empty_state_shares": {"O": 0.53, "Si": 0.04, "Hf": 0.0, "Sn": 0.42, "Zr": 0.01}, "threshold_shift_V": -0.941, "largest_force_left_eV_per_angstrom": 1.114, "dopants": {"Sn": {"effective_coordination_number": 4.85, "oxygen_bond_angstrom": 2.031, "share_of_its_oxygens_on_Si": 0.37, "share_of_its_oxygens_on_Hf": 0.68}, "Zr": {"effective_coordination_number": 4.87, "oxygen_bond_angstrom": 2.066, "share_of_its_oxygens_on_Si": 0.55, "share_of_its_oxygens_on_Hf": 0.55}}, "Si_O_Si_bridges": 40, "oxygens_on_one_Si": 17, "O_O_bonds": 0}, "structure_from_the_learned_potentials": {"cell_angstrom": [10.5, 10.5, 29.0], "elements": "O Si O O O Si Si Si Si O O Si O O Si O O Si O O O Si O O O O O Si Si Si O O O O O Si O Si O Si O O O Si Si O O O Si Si O O Si O Si O O O O O O Si O O Si O O O O O O Si Hf O O Hf O Hf O Hf O O Hf O Hf O O O O O Hf Hf Hf O O Hf O O O Hf O Hf O Hf O O O O Hf Hf Hf Hf O Hf O O O Hf O O O O O Hf O Hf O O O O Hf O O O O Hf O O O O O Hf O O O Sn O O Zr O Sn O O O O O Zr O O Zr Sn Sn Zr O O O O O", "tags": "000101101000011110101101111000110100010111000001100111101000011001010111222211211122221111112221221122221111221112222112212122111112211121222211111111111111111111111111", "positions_angstrom": [[9.705, 2.914, 5.154], [5.353, 4.503, 6.565], [2.316, 9.972, 5.678], [6.704, 3.323, 10.209], [0.91, 6.389, 7.494], [7.063, 4.106, 15.299], [6.681, 9.361, 10.838], [0.956, 6.766, 5.895], [0.525, 7.298, 11.253], [6.154, 0.969, 7.76], [7.594, 1.298, 5.592], [10.492, 2.656, 8.304], [0.578, 3.699, 7.209], [6.399, 6.067, 9.933], [4.272, 2.395, 11.118], [1.255, 7.244, 9.811], [2.025, 10.129, 10.235], [9.18, 1.547, 5.93], [5.565, 10.127, 9.94], [6.654, 5.392, 6.185], [0.073, 5.723, 11.712], [2.475, 2.268, 13.556], [1.204, 1.643, 8.682], [2.011, 0.731, 13.811], [4.761, 6.798, 13.787], [1.274, 3.256, 14.112], [6.231, 8.648, 15.959], [7.882, 5.614, 7.191], [3.874, 9.891, 6.215], [2.011, 6.292, 8.68], [6.339, 5.332, 16.124], [4.445, 4.045, 11.022], [5.508, 2.968, 6.048], [2.493, 5.099, 9.703], [10.183, 0.298, 5.581], [0.75, 9.684, 6.144], [4.953, 0.424, 5.512], [7.703, 6.956, 9.448], [9.308, 1.839, 7.529], [3.342, 5.278, 11.115], [7.55, 8.482, 9.807], [2.571, 5.017, 12.488], [0.666, 5.363, 5.072], [6.073, 1.426, 6.194], [3.725, 6.947, 6.377], [9.153, 5.271, 6.346], [5.13, 4.514, 8.186], [8.755, 4.122, 11.974], [9.603, 4.764, 10.693], [10.303, 4.247, 5.887], [4.221, 5.457, 5.92], [10.1, 3.605, 9.662], [0.911, 0.082, 9.147], [4.63, 0.595, 16.696], [6.325, 4.568, 9.271], [3.804, 10.355, 7.779], [10.008, 0.064, 10.007], [2.442, 7.147, 5.441], [4.506, 8.368, 6.14], [0.769, 9.697, 7.777], [0.193, 8.203, 5.678], [4.689, 7.685, 12.428], [8.954, 6.059, 9.974], [7.91, 7.113, 7.841], [4.909, 0.551, 8.729], [10.404, 10.308, 12.657], [7.689, 4.542, 8.412], [4.242, 1.756, 9.629], [3.37, 6.848, 7.974], [2.881, 2.079, 11.939], [9.702, 8.248, 11.256], [9.463, 9.865, 11.383], [0.885, 6.508, 23.489], [0.877, 2.506, 21.921], [0.885, 5.031, 22.106], [4.383, 1.254, 23.502], [9.7, 9.06, 20.28], [8.422, 8.194, 16.004], [2.634, 5.358, 23.922], [0.647, 2.343, 19.816], [1.736, 6.478, 18.458], [2.47, 1.86, 16.555], [6.132, 3.917, 22.395], [6.135, 0.106, 23.928], [0.881, 1.251, 23.501], [7.881, 10.285, 22.107], [6.773, 4.472, 13.689], [1.857, 1.017, 18.995], [2.684, 8.608, 20.306], [4.231, 9.269, 18.267], [0.855, 2.969, 16.202], [2.742, 4.732, 18.537], [7.883, 6.507, 23.492], [4.38, 7.755, 21.914], [0.883, 10.286, 22.1], [7.789, 2.373, 19.692], [2.632, 2.548, 23.876], [7.878, 2.508, 21.916], [9.536, 3.834, 20.247], [5.144, 7.022, 15.869], [6.135, 7.797, 23.869], [7.882, 1.256, 23.5], [4.384, 10.282, 22.113], [2.633, 3.916, 22.4], [9.807, 6.591, 19.886], [8.632, 9.955, 15.226], [2.407, 4.437, 16.352], [10.402, 1.325, 15.968], [6.133, 9.169, 22.397], [9.632, 9.172, 22.386], [0.079, 10.247, 14.828], [0.833, 7.91, 19.796], [9.708, 6.674, 17.14], [4.384, 6.502, 23.497], [2.627, 7.8, 23.867], [9.625, 2.552, 23.878], [7.879, 7.757, 21.907], [2.63, 10.444, 17.542], [7.511, 6.201, 18.997], [9.634, 5.362, 23.92], [4.382, 5.031, 22.106], [4.186, 5.674, 19.609], [9.633, 7.803, 23.857], [4.397, 7.736, 19.691], [4.38, 2.504, 21.917], [2.632, 9.168, 22.392], [3.758, 3.003, 14.308], [9.476, 1.353, 19.613], [2.242, 3.756, 20.134], [7.814, 8.901, 17.943], [5.996, 4.932, 18.595], [9.634, 0.108, 23.918], [6.133, 5.356, 23.92], [7.841, 3.786, 18.123], [3.86, 9.075, 12.605], [8.076, 7.954, 19.768], [2.628, 0.106, 23.921], [6.151, 8.639, 20.181], [7.882, 5.035, 22.104], [0.885, 7.757, 21.903], [6.13, 2.548, 23.871], [9.631, 3.919, 22.401], [5.175, 6.868, 17.845], [0.652, 5.832, 14.689], [5.497, 1.91, 12.11], [6.075, 10.004, 17.677], [0.45, 3.759, 18.052], [1.476, 7.96, 12.367], [2.525, 5.261, 14.489], [1.849, 9.572, 15.854], [4.422, 2.495, 16.201], [7.877, 10.261, 11.54], [6.653, 1.012, 18.804], [10.361, 8.267, 15.281], [3.053, 6.901, 15.751], [8.722, 4.109, 15.27], [9.366, 5.442, 13.883], [6.344, 2.723, 15.649], [1.149, 8.952, 18.088], [1.214, 7.576, 16.582], [9.341, 5.139, 18.601], [6.834, 3.353, 12.135], [2.148, 9.864, 12.2], [4.066, 6.725, 11.236], [4.489, 3.745, 17.758], [6.11, 8.3, 11.913], [8.243, 6.85, 14.422], [6.285, 3.832, 20.235]]}, "structure_after_r2SCAN": {"cell_angstrom": [10.5, 10.5, 29.0], "elements": "O Si O O O Si Si Si Si O O Si O O Si O O Si O O O Si O O O O O Si Si Si O O O O O Si O Si O Si O O O Si Si O O O Si Si O O Si O Si O O O O O O Si O O Si O O O O O O Si Hf O O Hf O Hf O Hf O O Hf O Hf O O O O O Hf Hf Hf O O Hf O O O Hf O Hf O Hf O O O O Hf Hf Hf Hf O Hf O O O Hf O O O O O Hf O Hf O O O O Hf O O O O Hf O O O O O Hf O O O Sn O O Zr O Sn O O O O O Zr O O Zr Sn Sn Zr O O O O O", "tags": "000101101000011110101101111000110100010111000001100111101000011001010111222211211122221111112221221122221111221112222112212122111112211121222211111111111111111111111111", "positions_angstrom": [[9.705, 2.914, 5.154], [5.353, 4.503, 6.565], [2.316, 9.972, 5.678], [6.752, 3.249, 10.209], [0.91, 6.389, 7.494], [7.12, 3.768, 15.632], [6.639, 9.344, 10.801], [0.956, 6.766, 5.895], [0.473, 7.231, 11.266], [6.154, 0.969, 7.76], [7.594, 1.298, 5.592], [10.492, 2.656, 8.304], [0.578, 3.699, 7.209], [6.426, 6.027, 9.96], [4.213, 2.517, 10.932], [1.281, 7.167, 9.861], [1.909, 10.095, 10.323], [9.18, 1.547, 5.93], [5.51, 10.139, 9.953], [6.654, 5.392, 6.185], [-0.026, 5.684, 11.685], [2.346, 2.436, 13.131], [1.204, 1.643, 8.682], [2.279, 0.874, 13.436], [4.652, 6.499, 13.388], [1.013, 3.238, 13.641], [5.86, 8.542, 15.414], [7.882, 5.614, 7.191], [3.874, 9.891, 6.215], [2.011, 6.292, 8.68], [6.155, 5.176, 15.913], [4.54, 4.156, 10.804], [5.508, 2.968, 6.048], [2.478, 4.978, 9.49], [10.183, 0.298, 5.581], [0.75, 9.684, 6.144], [4.953, 0.424, 5.512], [7.69, 6.944, 9.438], [9.308, 1.839, 7.529], [3.344, 5.295, 10.849], [7.506, 8.48, 9.766], [2.454, 5.076, 12.129], [0.666, 5.363, 5.072], [6.073, 1.426, 6.194], [3.725, 6.947, 6.377], [9.153, 5.271, 6.346], [5.13, 4.514, 8.186], [8.646, 4.136, 11.892], [9.551, 4.753, 10.647], [10.303, 4.247, 5.887], [4.221, 5.457, 5.92], [10.082, 3.584, 9.652], [0.896, 0.085, 9.151], [4.254, 0.477, 16.077], [6.316, 4.521, 9.303], [3.804, 10.355, 7.779], [9.917, 0.085, 9.879], [2.442, 7.147, 5.441], [4.506, 8.368, 6.14], [0.769, 9.697, 7.777], [0.193, 8.203, 5.678], [4.629, 7.577, 12.185], [8.973, 6.073, 9.912], [7.91, 7.113, 7.841], [4.909, 0.551, 8.729], [10.311, 10.388, 12.515], [7.689, 4.542, 8.412], [4.251, 1.82, 9.488], [3.37, 6.848, 7.974], [2.724, 2.442, 11.533], [9.705, 8.262, 11.165], [9.415, 9.866, 11.242], [0.451, 6.38, 22.892], [0.443, 2.378, 21.324], [0.451, 4.903, 21.508], [3.949, 1.126, 22.905], [9.236, 8.969, 19.672], [8.028, 8.103, 15.564], [2.201, 5.229, 23.324], [0.286, 2.213, 19.238], [1.361, 6.48, 17.859], [2.185, 1.89, 16.052], [5.699, 3.789, 21.798], [5.701, -0.022, 23.331], [0.448, 1.123, 22.904], [7.447, 10.156, 21.51], [7.02, 4.167, 13.833], [1.506, 0.901, 18.449], [2.239, 8.572, 19.711], [3.789, 9.247, 17.715], [0.453, 3.0, 15.694], [2.307, 4.671, 18.009], [7.45, 6.379, 22.895], [3.946, 7.627, 21.317], [0.449, 10.158, 21.503], [7.407, 2.225, 19.11], [2.198, 2.42, 23.279], [7.444, 2.379, 21.319], [9.043, 3.717, 19.606], [4.962, 6.827, 15.425], [5.702, 7.669, 23.272], [7.449, 1.128, 22.903], [3.95, 10.154, 21.516], [2.199, 3.788, 21.803], [9.465, 6.523, 19.281], [8.192, 9.953, 14.905], [1.978, 4.433, 15.932], [10.214, 1.222, 15.746], [5.699, 9.041, 21.8], [9.198, 9.044, 21.789], [-0.39, 10.19, 14.561], [0.412, 7.927, 19.17], [9.246, 6.495, 16.535], [3.95, 6.374, 22.9], [2.193, 7.672, 23.27], [9.192, 2.424, 23.281], [7.445, 7.629, 21.31], [2.235, 10.442, 16.9], [7.194, 5.987, 18.507], [9.2, 5.234, 23.322], [3.949, 4.903, 21.509], [3.769, 5.643, 19.045], [9.2, 7.674, 23.26], [3.953, 7.713, 19.143], [3.946, 2.375, 21.319], [2.198, 9.04, 21.795], [3.537, 3.282, 13.955], [9.096, 1.243, 19.015], [1.867, 3.649, 19.596], [7.365, 8.762, 17.444], [5.518, 4.928, 18.117], [9.201, -0.02, 23.32], [5.7, 5.228, 23.323], [7.488, 3.63, 17.295], [3.815, 8.915, 12.558], [7.659, 7.796, 19.23], [2.195, -0.023, 23.323], [5.73, 8.538, 19.614], [7.449, 4.906, 21.507], [0.452, 7.628, 21.306], [5.696, 2.42, 23.274], [9.198, 3.791, 21.804], [4.894, 6.895, 17.391], [0.408, 5.845, 14.409], [5.29, 1.963, 12.04], [5.648, 9.887, 17.107], [0.16, 3.707, 17.607], [1.367, 7.823, 12.454], [2.307, 5.259, 14.105], [1.548, 9.449, 15.135], [4.163, 2.413, 15.738], [7.833, 10.251, 11.483], [6.255, 0.886, 18.222], [9.923, 8.203, 14.839], [2.876, 6.847, 15.304], [8.856, 3.884, 15.254], [9.042, 5.358, 13.775], [6.127, 2.46, 15.448], [0.706, 8.933, 17.399], [0.925, 7.468, 15.975], [9.006, 5.05, 18.033], [6.779, 3.242, 12.157], [2.096, 9.739, 12.309], [4.001, 6.775, 10.895], [4.097, 3.733, 17.234], [6.068, 8.244, 11.825], [7.776, 6.743, 14.043], [5.94, 3.686, 19.605]]}, "run_times": ["melt and quench of 2 cells with the learned potential PET-MAD, 64 runs (168 atoms): 2,034 to 7,077 s each on 4 vCPUs (AMD EPYC, Intel Xeon).", "r²SCAN relaxation, 127 runs (168 atoms): 129 to 1,223 s each on 16 vCPUs (AMD EPYC, Intel Xeon).", "HSE06 single point, 4 runs (168 atoms): 592 to 696 s each on 16 vCPUs (AMD EPYC, Intel Xeon)."]}